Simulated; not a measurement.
{"series": "on β-Si₃N₄(0001) with 6.0 NH₂ and 6.0 NH per nm²: first SiL₄ binds at N–H and loses L as HL; and in this step NH₃ replaces the grafted group's L with NH₂, releasing HL", "what_changes": "the ligand L", "about": "These values are gathered from the members' own records, and the series may have further members that aren't given here. A pair of members is compared in the methods that have both. The methods disagree on it if two put it in opposite orders, each by more than any stated margin, and it's otherwise too close to tell if one is within that margin. Signs are counted likewise. A percentage is null where the mean size is within the margin. Agreement between methods doesn't show that they're right.", "quantities": [{"quantity": "the barrier from the lowest earlier minimum on the surface to the saddle, in eV", "methods_and_checks": [{"for": ["Br", "F", "I"], "about": "Plane-wave PAW DFT on slabs in VASP 6.6.1, with no zero-point terms. A learned potential proposed the structures, r²SCAN+rVV10 converged them, and any other method is a single point on those. This sort of step missed our check against measurements. Against 4 measured apparent activation energies, of silanes with silica's OH and of water with Al–CH₃, with zero-point terms added, r²SCAN+rVV10 was off by 0.27 eV on average (31% of their mean size), and too low in 2. On the same structures the error was 0.26 eV (30%) in HSE06-D3(BJ), 0.28 eV (33%) in rev-vdW-DF2, 0.48 eV (56%) in RPBE. Of 5 differences over 0.3 eV between those cases, r²SCAN+rVV10 had the right sign in 3, and was off by 0.45 eV (55%) on average. One reference was measured in supercritical CO₂, and one is our slope through two measured rates. No barrier of a metal precursor, or on a nitride, was checked. As a rough test of energies, one molecule's ligand exchanges in r²SCAN+rVV10 released this share of a whole cycle's measured heat, which includes the film's condensation: 72% for Al₂O₃. These checks, and any counts of repeated searches, are from calculations in our DFT code, another code. On our DFT code's structures for 81 cases, VASP's barriers and energies differed from that code's by a mean 0.016 eV in r²SCAN+rVV10 (1.4% of their mean size), by 0.009 eV or less in HSE06-D3(BJ) and RPBE (under 1%), and by 0.031 eV in rev-vdW-DF2 (3%). In the 38 quickest of 64 cases that were repeated whole, r²SCAN+rVV10's values differed by a median 0.013 eV (1%). But three of those searches ended with another path or site, and had values up to fourfold, or 1.5 eV, apart. RPBE has no dispersion term, so can put a state that dispersion binds, as it does a large adsorbed molecule, far too high. The methods' agreement is therefore also counted without it. A value “on a cluster” is a hybrid's on the slab, corrected to the named method on a cluster that is cut from it, and so isn't independent of that hybrid's."}, {"for": ["NCO"], "about": "Plane-wave PAW DFT on slabs in VASP 6.6.1, with no zero-point terms. A learned potential proposed the structures, r²SCAN+rVV10 converged them, and any other method is a single point on those. This sort of step missed our check against measurements. Against 4 measured apparent activation energies, of silanes with silica's OH and of water with Al–CH₃, with zero-point terms added, r²SCAN+rVV10 was off by 0.27 eV on average (31% of their mean size), and too low in 2. On the same structures the error was 0.26 eV (30%) in HSE06-D3(BJ), 0.28 eV (33%) in rev-vdW-DF2, 0.48 eV (56%) in RPBE. Of 5 differences over 0.3 eV between those cases, r²SCAN+rVV10 had the right sign in 3, and was off by 0.45 eV (55%) on average. One reference was measured in supercritical CO₂, and one is our slope through two measured rates. No barrier of a metal precursor, or on a nitride, was checked. As a rough test of energies, one molecule's ligand exchanges in r²SCAN+rVV10 released this share of a whole cycle's measured heat, which includes the film's condensation: 72% for Al₂O₃. These checks, and any counts of repeated searches, are from calculations in our DFT code, another code. On our DFT code's structures for 81 cases, VASP's barriers and energies differed from that code's by a mean 0.016 eV in r²SCAN+rVV10 (1.4% of their mean size), by 0.009 eV or less in HSE06-D3(BJ) and RPBE (under 1%), and by 0.031 eV in rev-vdW-DF2 (3%). In the 38 quickest of 64 cases that were repeated whole, r²SCAN+rVV10's values differed by a median 0.013 eV (1%). But three of those searches ended with another path or site, and had values up to fourfold, or 1.5 eV, apart. RPBE has no dispersion term, so can put a state that dispersion binds, as it does a large adsorbed molecule, far too high. The methods' agreement is therefore also counted without it."}], "members": [{"member": "Br", "note": "Its value was withheld."}, {"member": "F", "r²SCAN+rVV10": 0.85, "CCSD(T) on a cluster": 1.0, "HSE06-D3(BJ)": 0.85, "rev-vdW-DF2": 0.76, "RPBE": 0.75, "ωB97M-V on a cluster": 0.9}, {"member": "I", "r²SCAN+rVV10": 0.61, "CCSD(T) on a cluster": 0.6, "HSE06-D3(BJ)": 0.62, "rev-vdW-DF2": 0.55, "RPBE": 0.58, "ωB97M-V on a cluster": 0.56}, {"member": "NCO", "note": "Its own record lists a doubt.", "r²SCAN+rVV10": 0.56, "HSE06-D3(BJ)": 0.53, "rev-vdW-DF2": 0.47, "RPBE": 0.61}], "agreement": {"margin": 0.03, "all methods but CCSD(T) on a cluster and RPBE and ωB97M-V on a cluster": {"on_each_member's_sign": {"agree": 3, "disagree": 0}, "on_each_pair's_order": {"agree": 3, "disagree": 0}}, "all methods": {"on_each_member's_sign": {"agree": 3, "disagree": 0}, "on_each_pair's_order": {"agree": 2, "disagree": 0, "too_close_to_tell": 1}}, "HSE06-D3(BJ) against r²SCAN+rVV10": {"on_each_member's_sign": {"agree": 3, "disagree": 0}, "on_each_pair's_order": {"agree": 3, "disagree": 0}, "mean_difference": -0.00667, "mean_absolute_difference_as_percent_of_the_mean_size": 2.0, "mean_absolute_difference_in_changes_between_members_as_percent_of_their_mean_size": 13.8}, "rev-vdW-DF2 against r²SCAN+rVV10": {"on_each_member's_sign": {"agree": 3, "disagree": 0}, "on_each_pair's_order": {"agree": 3, "disagree": 0}, "mean_difference": -0.08, "mean_absolute_difference_as_percent_of_the_mean_size": 11.9, "mean_absolute_difference_in_changes_between_members_as_percent_of_their_mean_size": 10.3}, "RPBE against r²SCAN+rVV10": {"on_each_member's_sign": {"agree": 3, "disagree": 0}, "on_each_pair's_order": {"agree": 2, "disagree": 0, "too_close_to_tell": 1}, "mean_difference": -0.0267, "mean_absolute_difference_as_percent_of_the_mean_size": 8.9, "mean_absolute_difference_in_changes_between_members_as_percent_of_their_mean_size": 51.7}, "CCSD(T) on a cluster against r²SCAN+rVV10": {"on_each_member's_sign": {"agree": 2, "disagree": 0}, "on_each_pair's_order": {"agree": 1, "disagree": 0}, "mean_difference": 0.07, "mean_absolute_difference_as_percent_of_the_mean_size": 11.0, "mean_absolute_difference_in_changes_between_members_as_percent_of_their_mean_size": 66.7}, "ωB97M-V on a cluster against r²SCAN+rVV10": {"on_each_member's_sign": {"agree": 2, "disagree": 0}, "on_each_pair's_order": {"agree": 1, "disagree": 0}, "mean_difference": 0.0, "mean_absolute_difference_as_percent_of_the_mean_size": 6.8, "mean_absolute_difference_in_changes_between_members_as_percent_of_their_mean_size": 41.7}}}, {"quantity": "the largest rise on the whole way from the reactants to the products, any desorption included, in eV", "methods_and_checks": [{"for": ["Br", "F", "I"], "about": "Plane-wave PAW DFT on slabs in VASP 6.6.1, with no zero-point terms. A learned potential proposed the structures, r²SCAN+rVV10 converged them, and any other method is a single point on those. This sort of step missed our check against measurements. Against 4 measured apparent activation energies, of silanes with silica's OH and of water with Al–CH₃, with zero-point terms added, r²SCAN+rVV10 was off by 0.27 eV on average (31% of their mean size), and too low in 2. On the same structures the error was 0.26 eV (30%) in HSE06-D3(BJ), 0.28 eV (33%) in rev-vdW-DF2, 0.48 eV (56%) in RPBE. Of 5 differences over 0.3 eV between those cases, r²SCAN+rVV10 had the right sign in 3, and was off by 0.45 eV (55%) on average. One reference was measured in supercritical CO₂, and one is our slope through two measured rates. No barrier of a metal precursor, or on a nitride, was checked. As a rough test of energies, one molecule's ligand exchanges in r²SCAN+rVV10 released this share of a whole cycle's measured heat, which includes the film's condensation: 72% for Al₂O₃. These checks, and any counts of repeated searches, are from calculations in our DFT code, another code. On our DFT code's structures for 81 cases, VASP's barriers and energies differed from that code's by a mean 0.016 eV in r²SCAN+rVV10 (1.4% of their mean size), by 0.009 eV or less in HSE06-D3(BJ) and RPBE (under 1%), and by 0.031 eV in rev-vdW-DF2 (3%). In the 38 quickest of 64 cases that were repeated whole, r²SCAN+rVV10's values differed by a median 0.013 eV (1%). But three of those searches ended with another path or site, and had values up to fourfold, or 1.5 eV, apart. RPBE has no dispersion term, so can put a state that dispersion binds, as it does a large adsorbed molecule, far too high. The methods' agreement is therefore also counted without it. A value “on a cluster” is a hybrid's on the slab, corrected to the named method on a cluster that is cut from it, and so isn't independent of that hybrid's."}, {"for": ["NCO"], "about": "Plane-wave PAW DFT on slabs in VASP 6.6.1, with no zero-point terms. A learned potential proposed the structures, r²SCAN+rVV10 converged them, and any other method is a single point on those. This sort of step missed our check against measurements. Against 4 measured apparent activation energies, of silanes with silica's OH and of water with Al–CH₃, with zero-point terms added, r²SCAN+rVV10 was off by 0.27 eV on average (31% of their mean size), and too low in 2. On the same structures the error was 0.26 eV (30%) in HSE06-D3(BJ), 0.28 eV (33%) in rev-vdW-DF2, 0.48 eV (56%) in RPBE. Of 5 differences over 0.3 eV between those cases, r²SCAN+rVV10 had the right sign in 3, and was off by 0.45 eV (55%) on average. One reference was measured in supercritical CO₂, and one is our slope through two measured rates. No barrier of a metal precursor, or on a nitride, was checked. As a rough test of energies, one molecule's ligand exchanges in r²SCAN+rVV10 released this share of a whole cycle's measured heat, which includes the film's condensation: 72% for Al₂O₃. These checks, and any counts of repeated searches, are from calculations in our DFT code, another code. On our DFT code's structures for 81 cases, VASP's barriers and energies differed from that code's by a mean 0.016 eV in r²SCAN+rVV10 (1.4% of their mean size), by 0.009 eV or less in HSE06-D3(BJ) and RPBE (under 1%), and by 0.031 eV in rev-vdW-DF2 (3%). In the 38 quickest of 64 cases that were repeated whole, r²SCAN+rVV10's values differed by a median 0.013 eV (1%). But three of those searches ended with another path or site, and had values up to fourfold, or 1.5 eV, apart. RPBE has no dispersion term, so can put a state that dispersion binds, as it does a large adsorbed molecule, far too high. The methods' agreement is therefore also counted without it."}], "members": [{"member": "Br", "note": "Its value was withheld."}, {"member": "F", "r²SCAN+rVV10": 1.46, "CCSD(T) on a cluster": 1.34, "HSE06-D3(BJ)": 1.31, "rev-vdW-DF2": 1.32, "RPBE": 0.91, "ωB97M-V on a cluster": 1.36}, {"member": "I", "r²SCAN+rVV10": 0.9, "CCSD(T) on a cluster": 0.81, "HSE06-D3(BJ)": 1.01, "rev-vdW-DF2": 0.85, "RPBE": 0.67, "ωB97M-V on a cluster": 0.88}, {"member": "NCO", "note": "Its own record lists a doubt.", "r²SCAN+rVV10": 0.82, "HSE06-D3(BJ)": 0.75, "rev-vdW-DF2": 0.66, "RPBE": 0.83}], "agreement": {"margin": 0.03, "all methods but CCSD(T) on a cluster and RPBE and ωB97M-V on a cluster": {"on_each_member's_sign": {"agree": 3, "disagree": 0}, "on_each_pair's_order": {"agree": 3, "disagree": 0}}, "all methods": {"on_each_member's_sign": {"agree": 3, "disagree": 0}, "on_each_pair's_order": {"agree": 2, "disagree": 1}}, "HSE06-D3(BJ) against r²SCAN+rVV10": {"on_each_member's_sign": {"agree": 3, "disagree": 0}, "on_each_pair's_order": {"agree": 3, "disagree": 0}, "mean_difference": -0.0367, "mean_absolute_difference_as_percent_of_the_mean_size": 10.4, "mean_absolute_difference_in_changes_between_members_as_percent_of_their_mean_size": 40.6}, "rev-vdW-DF2 against r²SCAN+rVV10": {"on_each_member's_sign": {"agree": 3, "disagree": 0}, "on_each_pair's_order": {"agree": 3, "disagree": 0}, "mean_difference": -0.117, "mean_absolute_difference_as_percent_of_the_mean_size": 11.0, "mean_absolute_difference_in_changes_between_members_as_percent_of_their_mean_size": 17.2}, "RPBE against r²SCAN+rVV10": {"on_each_member's_sign": {"agree": 3, "disagree": 0}, "on_each_pair's_order": {"agree": 2, "disagree": 1}, "mean_difference": -0.257, "mean_absolute_difference_as_percent_of_the_mean_size": 24.8, "mean_absolute_difference_in_changes_between_members_as_percent_of_their_mean_size": 87.5}, "CCSD(T) on a cluster against r²SCAN+rVV10": {"on_each_member's_sign": {"agree": 2, "disagree": 0}, "on_each_pair's_order": {"agree": 1, "disagree": 0}, "mean_difference": -0.105, "mean_absolute_difference_as_percent_of_the_mean_size": 8.9, "mean_absolute_difference_in_changes_between_members_as_percent_of_their_mean_size": 5.4}, "ωB97M-V on a cluster against r²SCAN+rVV10": {"on_each_member's_sign": {"agree": 2, "disagree": 0}, "on_each_pair's_order": {"agree": 1, "disagree": 0}, "mean_difference": -0.06, "mean_absolute_difference_as_percent_of_the_mean_size": 5.1, "mean_absolute_difference_in_changes_between_members_as_percent_of_their_mean_size": 14.3}}}, {"quantity": "the saddle's energy from the gas, in eV", "methods_and_checks": [{"for": ["Br", "F", "I"], "about": "Plane-wave PAW DFT on slabs in VASP 6.6.1, with no zero-point terms. A learned potential proposed the structures, r²SCAN+rVV10 converged them, and any other method is a single point on those. This sort of step missed our check against measurements. Against 4 measured apparent activation energies, of silanes with silica's OH and of water with Al–CH₃, with zero-point terms added, r²SCAN+rVV10 was off by 0.27 eV on average (31% of their mean size), and too low in 2. On the same structures the error was 0.26 eV (30%) in HSE06-D3(BJ), 0.28 eV (33%) in rev-vdW-DF2, 0.48 eV (56%) in RPBE. Of 5 differences over 0.3 eV between those cases, r²SCAN+rVV10 had the right sign in 3, and was off by 0.45 eV (55%) on average. One reference was measured in supercritical CO₂, and one is our slope through two measured rates. No barrier of a metal precursor, or on a nitride, was checked. As a rough test of energies, one molecule's ligand exchanges in r²SCAN+rVV10 released this share of a whole cycle's measured heat, which includes the film's condensation: 72% for Al₂O₃. These checks, and any counts of repeated searches, are from calculations in our DFT code, another code. On our DFT code's structures for 81 cases, VASP's barriers and energies differed from that code's by a mean 0.016 eV in r²SCAN+rVV10 (1.4% of their mean size), by 0.009 eV or less in HSE06-D3(BJ) and RPBE (under 1%), and by 0.031 eV in rev-vdW-DF2 (3%). In the 38 quickest of 64 cases that were repeated whole, r²SCAN+rVV10's values differed by a median 0.013 eV (1%). But three of those searches ended with another path or site, and had values up to fourfold, or 1.5 eV, apart. RPBE has no dispersion term, so can put a state that dispersion binds, as it does a large adsorbed molecule, far too high. The methods' agreement is therefore also counted without it. A value “on a cluster” is a hybrid's on the slab, corrected to the named method on a cluster that is cut from it, and so isn't independent of that hybrid's."}, {"for": ["NCO"], "about": "Plane-wave PAW DFT on slabs in VASP 6.6.1, with no zero-point terms. A learned potential proposed the structures, r²SCAN+rVV10 converged them, and any other method is a single point on those. This sort of step missed our check against measurements. Against 4 measured apparent activation energies, of silanes with silica's OH and of water with Al–CH₃, with zero-point terms added, r²SCAN+rVV10 was off by 0.27 eV on average (31% of their mean size), and too low in 2. On the same structures the error was 0.26 eV (30%) in HSE06-D3(BJ), 0.28 eV (33%) in rev-vdW-DF2, 0.48 eV (56%) in RPBE. Of 5 differences over 0.3 eV between those cases, r²SCAN+rVV10 had the right sign in 3, and was off by 0.45 eV (55%) on average. One reference was measured in supercritical CO₂, and one is our slope through two measured rates. No barrier of a metal precursor, or on a nitride, was checked. As a rough test of energies, one molecule's ligand exchanges in r²SCAN+rVV10 released this share of a whole cycle's measured heat, which includes the film's condensation: 72% for Al₂O₃. These checks, and any counts of repeated searches, are from calculations in our DFT code, another code. On our DFT code's structures for 81 cases, VASP's barriers and energies differed from that code's by a mean 0.016 eV in r²SCAN+rVV10 (1.4% of their mean size), by 0.009 eV or less in HSE06-D3(BJ) and RPBE (under 1%), and by 0.031 eV in rev-vdW-DF2 (3%). In the 38 quickest of 64 cases that were repeated whole, r²SCAN+rVV10's values differed by a median 0.013 eV (1%). But three of those searches ended with another path or site, and had values up to fourfold, or 1.5 eV, apart. RPBE has no dispersion term, so can put a state that dispersion binds, as it does a large adsorbed molecule, far too high. The methods' agreement is therefore also counted without it."}], "members": [{"member": "Br", "r²SCAN+rVV10": 0.15, "CCSD(T) on a cluster": 0.21, "HSE06-D3(BJ)": 0.17, "rev-vdW-DF2": 0.16, "RPBE": 0.74, "ωB97M-V on a cluster": 0.15}, {"member": "F", "r²SCAN+rVV10": 0.3, "CCSD(T) on a cluster": 0.53, "HSE06-D3(BJ)": 0.34, "rev-vdW-DF2": 0.27, "RPBE": 0.75, "ωB97M-V on a cluster": 0.39}, {"member": "I", "r²SCAN+rVV10": 0.09, "CCSD(T) on a cluster": 0.24, "HSE06-D3(BJ)": 0.09, "rev-vdW-DF2": 0.11, "RPBE": 0.67, "ωB97M-V on a cluster": 0.15}, {"member": "NCO", "note": "Its own record lists a doubt.", "r²SCAN+rVV10": 0.15, "HSE06-D3(BJ)": 0.19, "rev-vdW-DF2": 0.16, "RPBE": 0.83}], "agreement": {"margin": 0.03, "all methods but CCSD(T) on a cluster and RPBE and ωB97M-V on a cluster": {"on_each_member's_sign": {"agree": 4, "disagree": 0}, "on_each_pair's_order": {"agree": 5, "disagree": 0, "too_close_to_tell": 1}}, "all methods": {"on_each_member's_sign": {"agree": 4, "disagree": 0}, "on_each_pair's_order": {"agree": 2, "disagree": 1, "too_close_to_tell": 3}}, "HSE06-D3(BJ) against r²SCAN+rVV10": {"on_each_member's_sign": {"agree": 4, "disagree": 0}, "on_each_pair's_order": {"agree": 5, "disagree": 0, "too_close_to_tell": 1}, "mean_difference": 0.025, "mean_absolute_difference_as_percent_of_the_mean_size": 14.5, "mean_absolute_difference_in_changes_between_members_as_percent_of_their_mean_size": 22.2}, "rev-vdW-DF2 against r²SCAN+rVV10": {"on_each_member's_sign": {"agree": 4, "disagree": 0}, "on_each_pair's_order": {"agree": 5, "disagree": 0, "too_close_to_tell": 1}, "mean_difference": 0.0025, "mean_absolute_difference_as_percent_of_the_mean_size": 10.1, "mean_absolute_difference_in_changes_between_members_as_percent_of_their_mean_size": 23.8}, "RPBE against r²SCAN+rVV10": {"on_each_member's_sign": {"agree": 4, "disagree": 0}, "on_each_pair's_order": {"agree": 3, "disagree": 1, "too_close_to_tell": 2}, "mean_difference": 0.575, "mean_absolute_difference_as_percent_of_the_mean_size": 333.3, "mean_absolute_difference_in_changes_between_members_as_percent_of_their_mean_size": 111.1}, "CCSD(T) on a cluster against r²SCAN+rVV10": {"on_each_member's_sign": {"agree": 3, "disagree": 0}, "on_each_pair's_order": {"agree": 2, "disagree": 0, "too_close_to_tell": 1}, "mean_difference": 0.147, "mean_absolute_difference_as_percent_of_the_mean_size": 81.5, "mean_absolute_difference_in_changes_between_members_as_percent_of_their_mean_size": 81.0}, "ωB97M-V on a cluster against r²SCAN+rVV10": {"on_each_member's_sign": {"agree": 3, "disagree": 0}, "on_each_pair's_order": {"agree": 2, "disagree": 0, "too_close_to_tell": 1}, "mean_difference": 0.05, "mean_absolute_difference_as_percent_of_the_mean_size": 27.8, "mean_absolute_difference_in_changes_between_members_as_percent_of_their_mean_size": 42.9}}}, {"quantity": "the adsorption energy, in eV", "methods_and_checks": [{"for": ["Br", "F", "I"], "about": "Plane-wave PAW DFT on slabs in VASP 6.6.1, with no zero-point terms. A learned potential proposed the structures, r²SCAN+rVV10 converged them, and any other method is a single point on those. This sort of step missed our check against measurements. Against 4 measured apparent activation energies, of silanes with silica's OH and of water with Al–CH₃, with zero-point terms added, r²SCAN+rVV10 was off by 0.27 eV on average (31% of their mean size), and too low in 2. On the same structures the error was 0.26 eV (30%) in HSE06-D3(BJ), 0.28 eV (33%) in rev-vdW-DF2, 0.48 eV (56%) in RPBE. Of 5 differences over 0.3 eV between those cases, r²SCAN+rVV10 had the right sign in 3, and was off by 0.45 eV (55%) on average. One reference was measured in supercritical CO₂, and one is our slope through two measured rates. No barrier of a metal precursor, or on a nitride, was checked. As a rough test of energies, one molecule's ligand exchanges in r²SCAN+rVV10 released this share of a whole cycle's measured heat, which includes the film's condensation: 72% for Al₂O₃. These checks, and any counts of repeated searches, are from calculations in our DFT code, another code. On our DFT code's structures for 81 cases, VASP's barriers and energies differed from that code's by a mean 0.016 eV in r²SCAN+rVV10 (1.4% of their mean size), by 0.009 eV or less in HSE06-D3(BJ) and RPBE (under 1%), and by 0.031 eV in rev-vdW-DF2 (3%). In the 38 quickest of 64 cases that were repeated whole, r²SCAN+rVV10's values differed by a median 0.013 eV (1%). But three of those searches ended with another path or site, and had values up to fourfold, or 1.5 eV, apart. RPBE has no dispersion term, so can put a state that dispersion binds, as it does a large adsorbed molecule, far too high. The methods' agreement is therefore also counted without it. A value “on a cluster” is a hybrid's on the slab, corrected to the named method on a cluster that is cut from it, and so isn't independent of that hybrid's."}, {"for": ["NCO"], "about": "Plane-wave PAW DFT on slabs in VASP 6.6.1, with no zero-point terms. A learned potential proposed the structures, r²SCAN+rVV10 converged them, and any other method is a single point on those. This sort of step missed our check against measurements. Against 4 measured apparent activation energies, of silanes with silica's OH and of water with Al–CH₃, with zero-point terms added, r²SCAN+rVV10 was off by 0.27 eV on average (31% of their mean size), and too low in 2. On the same structures the error was 0.26 eV (30%) in HSE06-D3(BJ), 0.28 eV (33%) in rev-vdW-DF2, 0.48 eV (56%) in RPBE. Of 5 differences over 0.3 eV between those cases, r²SCAN+rVV10 had the right sign in 3, and was off by 0.45 eV (55%) on average. One reference was measured in supercritical CO₂, and one is our slope through two measured rates. No barrier of a metal precursor, or on a nitride, was checked. As a rough test of energies, one molecule's ligand exchanges in r²SCAN+rVV10 released this share of a whole cycle's measured heat, which includes the film's condensation: 72% for Al₂O₃. These checks, and any counts of repeated searches, are from calculations in our DFT code, another code. On our DFT code's structures for 81 cases, VASP's barriers and energies differed from that code's by a mean 0.016 eV in r²SCAN+rVV10 (1.4% of their mean size), by 0.009 eV or less in HSE06-D3(BJ) and RPBE (under 1%), and by 0.031 eV in rev-vdW-DF2 (3%). In the 38 quickest of 64 cases that were repeated whole, r²SCAN+rVV10's values differed by a median 0.013 eV (1%). But three of those searches ended with another path or site, and had values up to fourfold, or 1.5 eV, apart. RPBE has no dispersion term, so can put a state that dispersion binds, as it does a large adsorbed molecule, far too high. The methods' agreement is therefore also counted without it."}], "members": [{"member": "Br", "r²SCAN+rVV10": -0.45, "CCSD(T) on a cluster": -0.33, "HSE06-D3(BJ)": -0.4, "rev-vdW-DF2": -0.38, "RPBE": 0.16, "ωB97M-V on a cluster": -0.37}, {"member": "F", "r²SCAN+rVV10": -0.55, "CCSD(T) on a cluster": -0.47, "HSE06-D3(BJ)": -0.51, "rev-vdW-DF2": -0.49, "RPBE": 0.0, "ωB97M-V on a cluster": -0.51}, {"member": "I", "r²SCAN+rVV10": -0.52, "CCSD(T) on a cluster": -0.37, "HSE06-D3(BJ)": -0.46, "rev-vdW-DF2": -0.44, "RPBE": 0.09, "ωB97M-V on a cluster": -0.41}, {"member": "NCO", "note": "Its own record lists a doubt.", "r²SCAN+rVV10": -0.41, "HSE06-D3(BJ)": -0.34, "rev-vdW-DF2": -0.31, "RPBE": 0.23}], "agreement": {"margin": 0.03, "all methods but CCSD(T) on a cluster and RPBE and ωB97M-V on a cluster": {"on_each_member's_sign": {"agree": 4, "disagree": 0}, "on_each_pair's_order": {"agree": 5, "disagree": 0, "too_close_to_tell": 1}}, "all methods": {"on_each_member's_sign": {"agree": 0, "disagree": 3, "too_close_to_tell": 1}, "on_each_pair's_order": {"agree": 5, "disagree": 0, "too_close_to_tell": 1}}, "HSE06-D3(BJ) against r²SCAN+rVV10": {"on_each_member's_sign": {"agree": 4, "disagree": 0}, "on_each_pair's_order": {"agree": 5, "disagree": 0, "too_close_to_tell": 1}, "mean_difference": 0.055, "mean_absolute_difference_as_percent_of_the_mean_size": 11.4, "mean_absolute_difference_in_changes_between_members_as_percent_of_their_mean_size": 20.4}, "rev-vdW-DF2 against r²SCAN+rVV10": {"on_each_member's_sign": {"agree": 4, "disagree": 0}, "on_each_pair's_order": {"agree": 5, "disagree": 0, "too_close_to_tell": 1}, "mean_difference": 0.0775, "mean_absolute_difference_as_percent_of_the_mean_size": 16.1, "mean_absolute_difference_in_changes_between_members_as_percent_of_their_mean_size": 26.5}, "RPBE against r²SCAN+rVV10": {"on_each_member's_sign": {"agree": 0, "disagree": 3, "too_close_to_tell": 1}, "on_each_pair's_order": {"agree": 5, "disagree": 0, "too_close_to_tell": 1}, "mean_difference": 0.603, "mean_absolute_difference_as_percent_of_the_mean_size": 124.9, "mean_absolute_difference_in_changes_between_members_as_percent_of_their_mean_size": 55.1}, "CCSD(T) on a cluster against r²SCAN+rVV10": {"on_each_member's_sign": {"agree": 3, "disagree": 0}, "on_each_pair's_order": {"agree": 2, "disagree": 0, "too_close_to_tell": 1}, "mean_difference": 0.117, "mean_absolute_difference_as_percent_of_the_mean_size": 23.0, "mean_absolute_difference_in_changes_between_members_as_percent_of_their_mean_size": 70.0}, "ωB97M-V on a cluster against r²SCAN+rVV10": {"on_each_member's_sign": {"agree": 3, "disagree": 0}, "on_each_pair's_order": {"agree": 2, "disagree": 0, "too_close_to_tell": 1}, "mean_difference": 0.0767, "mean_absolute_difference_as_percent_of_the_mean_size": 15.1, "mean_absolute_difference_in_changes_between_members_as_percent_of_their_mean_size": 70.0}}}, {"quantity": "the reaction energy, in eV", "methods_and_checks": [{"for": ["Br", "F", "I"], "about": "Plane-wave PAW DFT on slabs in VASP 6.6.1, with no zero-point terms. A learned potential proposed the structures, r²SCAN+rVV10 converged them, and any other method is a single point on those. This sort of step missed our check against measurements. Against 4 measured apparent activation energies, of silanes with silica's OH and of water with Al–CH₃, with zero-point terms added, r²SCAN+rVV10 was off by 0.27 eV on average (31% of their mean size), and too low in 2. On the same structures the error was 0.26 eV (30%) in HSE06-D3(BJ), 0.28 eV (33%) in rev-vdW-DF2, 0.48 eV (56%) in RPBE. Of 5 differences over 0.3 eV between those cases, r²SCAN+rVV10 had the right sign in 3, and was off by 0.45 eV (55%) on average. One reference was measured in supercritical CO₂, and one is our slope through two measured rates. No barrier of a metal precursor, or on a nitride, was checked. As a rough test of energies, one molecule's ligand exchanges in r²SCAN+rVV10 released this share of a whole cycle's measured heat, which includes the film's condensation: 72% for Al₂O₃. These checks, and any counts of repeated searches, are from calculations in our DFT code, another code. On our DFT code's structures for 81 cases, VASP's barriers and energies differed from that code's by a mean 0.016 eV in r²SCAN+rVV10 (1.4% of their mean size), by 0.009 eV or less in HSE06-D3(BJ) and RPBE (under 1%), and by 0.031 eV in rev-vdW-DF2 (3%). In the 38 quickest of 64 cases that were repeated whole, r²SCAN+rVV10's values differed by a median 0.013 eV (1%). But three of those searches ended with another path or site, and had values up to fourfold, or 1.5 eV, apart. RPBE has no dispersion term, so can put a state that dispersion binds, as it does a large adsorbed molecule, far too high. The methods' agreement is therefore also counted without it. A value “on a cluster” is a hybrid's on the slab, corrected to the named method on a cluster that is cut from it, and so isn't independent of that hybrid's."}, {"for": ["NCO"], "about": "Plane-wave PAW DFT on slabs in VASP 6.6.1, with no zero-point terms. A learned potential proposed the structures, r²SCAN+rVV10 converged them, and any other method is a single point on those. This sort of step missed our check against measurements. Against 4 measured apparent activation energies, of silanes with silica's OH and of water with Al–CH₃, with zero-point terms added, r²SCAN+rVV10 was off by 0.27 eV on average (31% of their mean size), and too low in 2. On the same structures the error was 0.26 eV (30%) in HSE06-D3(BJ), 0.28 eV (33%) in rev-vdW-DF2, 0.48 eV (56%) in RPBE. Of 5 differences over 0.3 eV between those cases, r²SCAN+rVV10 had the right sign in 3, and was off by 0.45 eV (55%) on average. One reference was measured in supercritical CO₂, and one is our slope through two measured rates. No barrier of a metal precursor, or on a nitride, was checked. As a rough test of energies, one molecule's ligand exchanges in r²SCAN+rVV10 released this share of a whole cycle's measured heat, which includes the film's condensation: 72% for Al₂O₃. These checks, and any counts of repeated searches, are from calculations in our DFT code, another code. On our DFT code's structures for 81 cases, VASP's barriers and energies differed from that code's by a mean 0.016 eV in r²SCAN+rVV10 (1.4% of their mean size), by 0.009 eV or less in HSE06-D3(BJ) and RPBE (under 1%), and by 0.031 eV in rev-vdW-DF2 (3%). In the 38 quickest of 64 cases that were repeated whole, r²SCAN+rVV10's values differed by a median 0.013 eV (1%). But three of those searches ended with another path or site, and had values up to fourfold, or 1.5 eV, apart. RPBE has no dispersion term, so can put a state that dispersion binds, as it does a large adsorbed molecule, far too high. The methods' agreement is therefore also counted without it."}], "members": [{"member": "Br", "r²SCAN+rVV10": 0.2, "HSE06-D3(BJ)": 0.28, "rev-vdW-DF2": 0.24, "RPBE": 0.16}, {"member": "F", "r²SCAN+rVV10": 0.91, "CCSD(T) on a cluster": 0.87, "HSE06-D3(BJ)": 0.8, "rev-vdW-DF2": 0.82, "RPBE": 0.91, "ωB97M-V on a cluster": 0.85}, {"member": "I", "r²SCAN+rVV10": 0.02, "HSE06-D3(BJ)": 0.2, "rev-vdW-DF2": 0.11, "RPBE": -0.02}, {"member": "NCO", "note": "Its own record lists a doubt.", "r²SCAN+rVV10": 0.35, "HSE06-D3(BJ)": 0.36, "rev-vdW-DF2": 0.3, "RPBE": 0.22}], "agreement": {"margin": 0.03, "all methods but RPBE and CCSD(T) on a cluster and ωB97M-V on a cluster": {"on_each_member's_sign": {"agree": 3, "disagree": 0, "too_close_to_tell": 1}, "on_each_pair's_order": {"agree": 6, "disagree": 0}}, "all methods": {"on_each_member's_sign": {"agree": 3, "disagree": 0, "too_close_to_tell": 1}, "on_each_pair's_order": {"agree": 6, "disagree": 0}}, "HSE06-D3(BJ) against r²SCAN+rVV10": {"on_each_member's_sign": {"agree": 3, "disagree": 0, "too_close_to_tell": 1}, "on_each_pair's_order": {"agree": 6, "disagree": 0}, "mean_difference": 0.04, "mean_absolute_difference_as_percent_of_the_mean_size": 25.7, "mean_absolute_difference_in_changes_between_members_as_percent_of_their_mean_size": 33.3}, "rev-vdW-DF2 against r²SCAN+rVV10": {"on_each_member's_sign": {"agree": 3, "disagree": 0, "too_close_to_tell": 1}, "on_each_pair's_order": {"agree": 6, "disagree": 0}, "mean_difference": -0.0025, "mean_absolute_difference_as_percent_of_the_mean_size": 18.2, "mean_absolute_difference_in_changes_between_members_as_percent_of_their_mean_size": 22.3}, "RPBE against r²SCAN+rVV10": {"on_each_member's_sign": {"agree": 3, "disagree": 0, "too_close_to_tell": 1}, "on_each_pair's_order": {"agree": 6, "disagree": 0}, "mean_difference": -0.0525, "mean_absolute_difference_as_percent_of_the_mean_size": 14.2, "mean_absolute_difference_in_changes_between_members_as_percent_of_their_mean_size": 13.8}}}]}